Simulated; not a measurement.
{"material": "amorphous Hf₀.₈P₀.₂O₂.₁ on Ge", "family": "amorphous insulators on silicon, germanium and other cubic channels", "design": {"channel": "Ge", "host": "Hf", "guest": "P", "share": 0.2, "nitrogen": 0}, "what": "one cell of amorphous Hf₀.₈P₀.₂O₂.₁", "formula": "Hf24O63P6", "method": "Quenched from the melt with the learned potential PET-MAD, which also gave the vibrations, and relaxed with its cell in r²SCAN (our DFT code). The gap with vibrations is from one snapshot, so its difference from the gap at rest is noisy. A gap is at Γ. It passes over one filled level for every 20 anions, and up to as many empty ones that are spread over fewer than ten atoms. The optical permittivity is from r²SCAN in VASP.", "check_against_measurements": {"summary": "This method failed its check, against internal photoemission from one group on 12 channels and photoemission from seven groups on silicon. Between channels, a change in the insulator's conduction edge over the channel's valence edge was 0.68 eV off (root mean square), where 0.5 was allowed and predicting no change gives 0.70. A change of insulator was 0.69 eV off for electrons, against 0.64, and 0.87 for holes, against 0.92. Without silica, both were about twice as far off as predicting no change. Against internal photoemission, the conduction edges of insulators other than silica lay 0.5 eV too low on silicon, on average, and 0.5 eV too high on germanium. Barriers for holes were 0.7 eV too high on average, and Al₂O₃'s and HfO₂'s on silicon 0.9 to 2.3 eV too high. Nine of the alloy channels weren't compared, SiGe among them. The channel's gap, which the barrier for electrons subtracts, is unchecked, as are the density, the permittivity and the bonds.", "properties": {}}, "caveats": ["By our own rule, a cell is partly crystallised if its cations' strongest Bragg peak is over half a perfect crystal's. Glassy ones have 0.15 to 0.4 of it, and some lie between.", "The hybrid's gaps of these glasses can miss those of real films by about 2 eV either way. Silica's is 9.9 eV against a measured 8.9 (Afanas'ev and Stesmans, 2000)."], "quench_ps": 13.8, "partly_crystallised": false, "density_g_cm3": 6.965, "optical_permittivity_zz": 3.355, "gap_ev": {"r2scan": 4.691, "hse06": 5.833, "dielectric_dependent_pbe0": 7.074, "dielectric_dependent_pbe0_with_vibrations": 7.148}, "cations": {"Hf": {"anions_around": 6.292, "median_bond_angstrom": 2.105}, "P": {"anions_around": 4.0, "median_bond_angstrom": 1.529}}, "largest_force_left_ev_angstrom": 0.036, "structure_from_learned_potential": {"lattice_angstrom": [[10.938, 0.0, 0.0], [0.0, 10.938, 0.0], [0.0, 0.0, 10.938]], "sites_fractional": [["O", 0.2142, 0.8597, 0.9366], ["Hf", 0.2103, 0.659, 0.6892], ["O", 0.9395, 0.4787, 0.5194], ["O", 0.3711, 0.6331, 0.3083], ["O", 0.7771, 0.9012, 0.1747], ["O", 0.3794, 0.3422, 0.9191], ["O", 0.0805, 0.0594, 0.0029], ["O", 0.8813, 0.9808, 0.9168], ["Hf", 0.0963, 0.2708, 0.286], ["Hf", 0.6474, 0.5899, 0.8784], ["Hf", 0.6669, 0.8006, 0.6156], ["Hf", 0.1013, 0.4055, 0.5549], ["O", 0.4995, 0.8783, 0.5638], ["O", 0.9401, 0.3797, 0.2475], ["O", 0.8576, 0.2419, 0.8409], ["Hf", 0.7186, 0.769, 0.2748], ["P", 0.2688, 0.0455, 0.4079], ["Hf", 0.4624, 0.157, 0.9078], ["O", 0.3846, 0.4372, 0.1459], ["O", 0.0552, 0.7225, 0.39], ["O", 0.5325, 0.6416, 0.5022], ["O", 0.8777, 0.4945, 0.7665], ["O", 0.227, 0.2668, 0.6053], ["Hf", 0.2083, 0.6085, 0.379], ["O", 0.5333, 0.6225, 0.7228], ["P", 0.0179, 0.7403, 0.2571], ["P", 0.694, 0.2076, 0.4806], ["Hf", 0.7962, 0.0754, 0.7823], ["O", 0.4529, 0.4415, 0.6019], ["O", 0.5241, 0.5064, 0.0053], ["O", 0.1349, 0.2452, 0.8849], ["O", 0.0186, 0.8694, 0.2094], ["Hf", 0.3888, 0.791, 0.9072], ["Hf", 0.7326, 0.2872, 0.9738], ["O", 0.2756, 0.6358, 0.8635], ["Hf", 0.0632, 0.9291, 0.8462], ["O", 0.556, 0.2247, 0.4849], ["O", 0.7395, 0.7918, 0.4537], ["Hf", 0.8357, 0.5062, 0.1394], ["O", 0.5358, 0.7869, 0.2608], ["O", 0.438, 0.1636, 0.7262], ["O", 0.9947, 0.2946, 0.6738], ["O", 0.1605, 0.4288, 0.3626], ["O", 0.0407, 0.2348, 0.459], ["Hf", 0.829, 0.3908, 0.6208], ["O", 1.0, 0.7865, 0.9623], ["O", 0.7853, 0.1451, 0.0989], ["O", 0.2008, 0.0178, 0.7249], ["O", 0.8001, 0.6137, 0.9815], ["O", 0.4456, 0.9683, 0.8571], ["P", 0.17, 0.1709, 0.9989], ["O", 0.2318, 0.5378, 0.5467], ["Hf", 0.0879, 0.1296, 0.61], ["Hf", 0.0079, 0.3829, 0.8527], ["O", 0.6453, 0.1367, 0.8846], ["O", 0.7311, 0.1129, 0.3854], ["O", 0.6629, 0.4107, 0.858], ["O", 0.3392, 0.7997, 0.7255], ["O", 0.2515, 0.1566, 0.3263], ["O", 0.1153, 0.4931, 0.7275], ["O", 0.2717, 0.7454, 0.5022], ["Hf", 0.4808, 0.6307, 0.1517], ["Hf", 0.8161, 0.2391, 0.2571], ["O", 0.7481, 0.2001, 0.6126], ["O", 0.2997, 0.1193, 0.9928], ["Hf", 0.377, 0.9724, 0.6834], ["Hf", 0.9208, 0.6616, 0.8415], ["Hf", 0.1586, 0.6895, 0.0039], ["O", 0.9686, 0.1328, 0.2372], ["Hf", 0.9073, 0.0027, 0.1067], ["O", 0.756, 0.71, 0.7596], ["O", 0.1551, 0.2538, 0.1093], ["O", 0.3319, 0.9382, 0.3453], ["P", 0.5459, 0.5461, 0.6036], ["O", 0.6744, 0.4938, 0.5982], ["O", 0.5486, 0.7231, 0.9719], ["P", 0.4479, 0.3877, 0.0322], ["O", 0.3584, 0.0831, 0.5165], ["O", 0.5339, 0.2725, 0.0507], ["O", 0.893, 0.6742, 0.235], ["O", 0.7052, 0.9559, 0.6813], ["O", 0.0466, 0.5548, 0.9431], ["Hf", 0.4046, 0.2633, 0.5847], ["O", 0.3358, 0.7143, 0.0755], ["O", 0.8936, 0.3893, 0.0054], ["Hf", 0.425, 0.7881, 0.4169], ["O", 0.7577, 0.3259, 0.4324], ["O", 0.1495, 0.0116, 0.4734], ["O", 0.117, 0.6584, 0.1904], ["O", 0.6717, 0.6044, 0.1964], ["O", 0.7204, 0.3673, 0.1571], ["O", 0.9668, 0.0308, 0.7042], ["O", 0.0586, 0.7591, 0.7366]]}, "structure_after_r2scan": {"lattice_angstrom": [[11.19, 0.133, -0.012], [0.133, 10.686, -0.052], [-0.012, -0.052, 10.923]], "sites_fractional": [["O", 0.2144, 0.857, 0.9348], ["Hf", 0.2039, 0.655, 0.692], ["O", 0.9335, 0.4817, 0.5225], ["O", 0.3742, 0.631, 0.3067], ["O", 0.7801, 0.8977, 0.1678], ["O", 0.3898, 0.3412, 0.9192], ["O", 0.0836, 0.0615, 0.9988], ["O", 0.8842, 0.9795, 0.9067], ["Hf", 0.0912, 0.2682, 0.2829], ["Hf", 0.6509, 0.5978, 0.8843], ["Hf", 0.6637, 0.7975, 0.6162], ["Hf", 0.0956, 0.4084, 0.5501], ["O", 0.4971, 0.875, 0.5689], ["O", 0.9346, 0.3767, 0.2493], ["O", 0.8563, 0.2456, 0.8321], ["Hf", 0.7169, 0.7703, 0.2731], ["P", 0.2729, 0.0468, 0.4054], ["Hf", 0.4672, 0.1503, 0.9071], ["O", 0.3945, 0.4345, 0.1478], ["O", 0.0544, 0.7166, 0.396], ["O", 0.5266, 0.6349, 0.5054], ["O", 0.8796, 0.5025, 0.7686], ["O", 0.2252, 0.2682, 0.6027], ["Hf", 0.2132, 0.6095, 0.377], ["O", 0.5368, 0.635, 0.7286], ["P", 0.0163, 0.7374, 0.2641], ["P", 0.6917, 0.2131, 0.4794], ["Hf", 0.7989, 0.0755, 0.7723], ["O", 0.4508, 0.4449, 0.6213], ["O", 0.531, 0.5041, 0.0071], ["O", 0.1376, 0.249, 0.8823], ["O", 0.0151, 0.8705, 0.2215], ["Hf", 0.3833, 0.7823, 0.9043], ["Hf", 0.7348, 0.2852, 0.9708], ["O", 0.2705, 0.6275, 0.8635], ["Hf", 0.065, 0.934, 0.8424], ["O", 0.557, 0.2319, 0.4943], ["O", 0.7319, 0.7841, 0.4533], ["Hf", 0.8357, 0.5044, 0.1419], ["O", 0.5372, 0.7883, 0.2612], ["O", 0.4318, 0.1639, 0.7279], ["O", 0.9957, 0.2958, 0.6716], ["O", 0.1529, 0.4299, 0.3593], ["O", 0.0399, 0.2335, 0.4561], ["Hf", 0.8286, 0.3934, 0.6254], ["O", 0.0022, 0.7977, 0.9759], ["O", 0.792, 0.1401, 0.092], ["O", 0.1989, 0.0197, 0.7259], ["O", 0.8001, 0.6216, 0.9871], ["O", 0.4445, 0.961, 0.8534], ["P", 0.1732, 0.1721, 0.9957], ["O", 0.23, 0.5359, 0.5448], ["Hf", 0.0888, 0.1295, 0.6074], ["Hf", 0.0055, 0.3848, 0.8524], ["O", 0.6477, 0.1361, 0.8754], ["O", 0.7243, 0.114, 0.3825], ["O", 0.6699, 0.4163, 0.8575], ["O", 0.3308, 0.795, 0.7231], ["O", 0.2502, 0.1596, 0.3249], ["O", 0.1109, 0.4943, 0.7253], ["O", 0.2737, 0.7488, 0.494], ["Hf", 0.4824, 0.6318, 0.1522], ["Hf", 0.8151, 0.2325, 0.2544], ["O", 0.7517, 0.2013, 0.6085], ["O", 0.301, 0.1194, 0.9879], ["Hf", 0.3716, 0.9694, 0.6824], ["Hf", 0.9162, 0.6719, 0.8516], ["Hf", 0.1587, 0.6896, 0.0068], ["O", 0.9677, 0.1275, 0.2341], ["Hf", 0.9117, 0.9909, 0.0995], ["O", 0.7547, 0.7169, 0.7668], ["O", 0.1552, 0.256, 0.1077], ["O", 0.3378, 0.9391, 0.3398], ["P", 0.5436, 0.5469, 0.6133], ["O", 0.6698, 0.4923, 0.608], ["O", 0.5438, 0.7266, 0.9788], ["P", 0.457, 0.3851, 0.0334], ["O", 0.3614, 0.0845, 0.5137], ["O", 0.5405, 0.2652, 0.051], ["O", 0.895, 0.6722, 0.2403], ["O", 0.7084, 0.957, 0.6704], ["O", 0.0434, 0.5582, 0.9447], ["Hf", 0.3998, 0.2659, 0.5869], ["O", 0.3339, 0.7079, 0.074], ["O", 0.8933, 0.3885, 0.0041], ["Hf", 0.4271, 0.7857, 0.4164], ["O", 0.7533, 0.331, 0.4303], ["O", 0.1596, 0.0089, 0.4727], ["O", 0.1167, 0.6581, 0.1934], ["O", 0.6744, 0.6036, 0.197], ["O", 0.7224, 0.3647, 0.1538], ["O", 0.9688, 0.0315, 0.6983], ["O", 0.0559, 0.7605, 0.7448]]}, "run_times": ["r²SCAN and HSE06 on the channel's crystal in our DFT code (8 atoms): 44 s on 16 vCPUs (Intel Xeon).", "melt, quench and vibrations of the glass with PET-MAD, 6 runs (93 atoms): 1,009 to 1,897 s each on 4 vCPUs (AMD EPYC, Intel Xeon).", "r²SCAN relaxation of the glass in our DFT code, 6 runs (93 atoms): 113 to 845 s each on 16 vCPUs (AMD EPYC).", "levels of the glass in our DFT code, once with HSE06 and twice with dielectric-dependent PBE0, 6 runs (93 atoms): 370 to 1,429 s each on 16 vCPUs (AMD EPYC, Intel Xeon).", "melt and quench of the insulator on the channel with PET-MAD, 10 runs (228 atoms): 677 to 1,354 s each on 16 vCPUs (AMD EPYC, Intel Xeon).", "r²SCAN relaxation of the stack in our DFT code, 10 runs (228 atoms): 340 to 886 s each on 16 vCPUs (AMD EPYC, Intel Xeon)."]}